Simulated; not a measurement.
{"formula": "La3In4Ga2", "space_group": "C2/m", "property": "orbital make-up of the electronic states", "method": {"name": "r²SCAN, with Löwdin's projections of the states", "program": "our DFT code", "known_error": "In our tests on 61 crystals, our DFT code and VASP agreed within 0.05 eV on a centre and 1 point on a share nine times in ten, but another choice of orbitals often changes a share by 10 to 60% of itself, and typically moves a centre by 0.1 eV, or by 0.3 for an early metal's d and 0.7 for a metal's p."}, "notes": ["Our DFT code projects the states on free atoms' orbitals, made orthogonal by Löwdin's method, and our own script averages over energy, so counts and shares are approximate.", "A shell's centre is the mean energy of the middle 80% of its filled states, over all its element's atoms, and its marks are the means around their 10% and 90% points. Its count includes its share of the bonds, so a formally empty shell has one too.", "Energies are from the Fermi level, and states are counted down to −12 eV, or −17 for La 5d, In 5s, In 5p, Ga 4s and Ga 4p. A shell may have gaps between its marks, so its centre is a mean and needn't be a level. Weight in a distant band can pull a mark far out, and the centre too.", "Densities of states are of both spins, and are converged to about 5%, except beside narrow peaks and in dips. Those at the Fermi level are averaged over about 0.1 eV, so beside a steep edge they take in its tail.", "The rest of the states lies in shells that aren't named, such as most elements' outer s, or in no orbital, as between the atoms. Most metals' empty p shells aren't projected on, so their neighbours' counts and shares take in part of that weight.", "The d shell of La is wide enough to take in part of the neighbours' states, so its weight in the filled states and at the Fermi level can be too high.", "The f shell of La is empty in the free atom, so its count is mixed in from other states, and its weight in the filled states and at the Fermi level depends much on the projection.", "These states are calculated without spin–orbit coupling, which would split In 5p."], "structure": {"cell": {"a": 12.094, "b": 4.606, "c": 9.21, "beta": 101.87}, "sites": [["La", "2a", 0, 0, 0], ["La", "4i", 0.3302, 0, 0.338], ["In", "4i", 0.0429, 0, 0.3693], ["In", "4i", 0.2894, 0, 0.9447], ["Ga", "4i", 0.367, 0, 0.6965]], "relaxed_in": "r²SCAN", "starting_structure": "a calculated one from the Alexandria database"}, "values": {"filled_shells": {"La 5d": {"electrons_per_atom": 2.0, "centre_eV": -1.65, "lower_mark_eV": -6.0, "upper_mark_eV": -0.2}, "La 4f": {"electrons_per_atom": 0.1, "centre_eV": -1.26, "lower_mark_eV": -4.1, "upper_mark_eV": -0.2}, "In 5s": {"electrons_per_atom": 1.0, "centre_eV": -5.94, "lower_mark_eV": -8.0, "upper_mark_eV": -2.9}, "In 5p": {"electrons_per_atom": 2.2, "centre_eV": -2.16, "lower_mark_eV": -6.3, "upper_mark_eV": -0.5}, "Ga 4s": {"electrons_per_atom": 1.1, "centre_eV": -6.47, "lower_mark_eV": -8.1, "upper_mark_eV": -3.1}, "Ga 4p": {"electrons_per_atom": 2.2, "centre_eV": -2.18, "lower_mark_eV": -5.9, "upper_mark_eV": -0.6}}, "states_at_the_fermi_level_per_eV_per_atom": 0.52, "mean_states_per_eV_per_atom_in_ranges_from_the_fermi_level": {"−1.5 to 0 eV": 0.74, "−0.3 to 0 eV": 0.47, "0 to 0.3 eV": 0.51, "0 to 1.5 eV": 0.53}, "shares_at_the_fermi_level_percent": {"La 5d": 62, "In 5p": 20, "Ga 4p": 9, "La 4f": 4, "In 5s": 1, "the rest": 3}, "states_at_the_fermi_level_per_eV_per_atom_of_its_element": {"La 5d": 0.97, "La 4f": 0.064, "In 5s": 0.013, "In 5p": 0.24, "Ga 4s": 0.011, "Ga 4p": 0.2}}, "ground_state": {"method": "r²SCAN", "program": "our DFT code", "energy_above_hull_meV_per_atom": 36, "magnetic_order": "none"}, "notes_on_the_results": {"notes": ["Within 1.5 eV of the Fermi level the density of states, per eV and atom and averaged over about 0.1 eV, is highest (1.39) at the upper end of that range. Within 1.5 eV of the Fermi level it is lowest (0.14) at +0.90 eV."]}, "run_times": {"this_property": ["Our DFT code, r²SCAN single point with density of states (9 atoms, 256 k-points, 1,800-point k-mesh for the density of states): 56 s on 16 vCPUs (AMD EPYC)."]}}